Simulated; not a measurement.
{"material": "VP₄ on InAs(110)", "family": "metallic compounds on III–V and II–VI semiconductors", "design": {"semiconductor": "InAs", "face": "(110)", "contact": "VP4"}, "name": "VP₄ on InAs(110)", "semiconductor": "InAs", "semiconductor_face": "(110)", "contact": "VP4", "contact_structure": "relaxed from COD 1536132", "contact_space_group": "C2/c", "spin": "none, so any magnetic order is left out", "terminating_element": null, "segregated_element": null, "method": "Periodic cells of alternating semiconductor and contact, each with two interfaces and its own orientation of the contact, which takes the strain. The learned potential PET-MAD chose each cell's endings and arrangement. Our DFT code then relaxed all but the semiconductor's middle in r²SCAN (PAW, 480 eV). A barrier joins r²SCAN's Fermi level to the bulk's HSE06 band edges through the electrostatic potential in that middle, with spin–orbit coupling in the valence edge. It and the interface energy are means of the cell's two interfaces. The interface energy is against the bulk semiconductor and the strained contact, whose strain energy is the learned potential's, at the chemical potentials given, and against the pure element for any added atoms. A relaxation has settled once its forces are under 0.12 eV/Å and the next step promises under 0.03 eV, or once they are under 0.35 eV/Å and two steps have gained under 0.03 eV.", "check_against_measurements": {"summary": "This method failed its comparison with measurements on such contacts. Against 47 published barriers of cleanly laid contacts on III–V crystals, nearly all pure metals and two on an antimony-covered face, it was 0.30 eV off (root mean square), and 0.19 eV too low on average. The difference between two contacts on one crystal was 0.22 eV off, which is worse than the 0.17 eV of predicting none, though the difference between two semiconductors under one metal did beat that. These compounds, the ordered alloys and interface energies are unchecked. So these values are this method's, and aren't known to be a real contact's.", "properties": {}}, "notes": ["arsenic's chemical potential is against its layers as r²SCAN relaxed them, which lie much further apart than in grey arsenic", "every interface is clean and at 0 K; the search lets the outer 3 to 4 Å of each crystal mix, which for a reactive metal can take up most or all of the contact, as that may be only 11 Å thick", "the search is short and can miss the lowest arrangement, and the barriers have no image lowering or band bending", "the k-mesh is shifted to leave out the zone's centre, so states at a band's very edge aren't sampled; a negative barrier means that the Fermi level lies in the band, and its size is rough", "VASP supplied the band edges' small steps from the k-mesh to the true extrema, and the spin–orbit shift"], "caution": "Some of these results are doubtful; see the notes after them.", "electron_barrier_eV": -0.51, "hole_barrier_eV": 0.76, "hse06_band_gap_eV": 0.25, "interface_energy_J_per_m2": 0.98, "values_are": "means over the cells", "cells_without_a_result": 0, "barrier_standard_error_eV": 0.07, "barrier_standard_error_is": "from the 0.14 eV by which such a contact's cells usually scatter", "chemical_potentials_against_the_elements_eV": {"In": -0.39, "As": -0.39, "V": -1.02, "P": -0.25}, "cells": [{"contact_face": "(111)", "contact_strains_percent": [1.4, -0.0], "area_angstrom2": 105.5, "formula": "As56In56P66V16", "electron_barrier_eV": -0.59, "hole_barrier_eV": 0.84, "interface_energy_J_per_m2": 1.14, "rough_electron_barriers_at_the_semiconductors_upper_and_lower_faces_from_the_field_in_its_middle_eV": [-0.71, -0.48], "k_mesh": [4, 2, 1], "largest_force_eV_per_angstrom": 0.11, "relaxation_settled": true, "thickest_mixed_layer_angstrom": 0.0, "contact_atoms": 82, "contact_atoms_over_3.6_angstrom_from_the_semiconductors": 49, "structure_from_the_learned_potential": {"lattice_angstrom": [[0.0, 6.108, 0.0], [-17.276, 0.0, 0.0], [-0.671, 1.76, 42.784]], "species": ["P", "P", "P", "P", "P", "P", "V", "V", "P", "P", "P", "P", "P", "P", "V", "P", "V", "P", "P", "P", "P", "P", "P", "In", "In", "In", "As", "As", "As", "As", "In", "In", "As", "As", "In", "As", "In", "In", "As", "As", "In", "In", "As", "As", "In", "As", "In", "As", "In", "As", "As", "In", "In", "In", "As", "In", "As", "In", "As", "In", "As", "In", "As", "In", "As", "In", "As", "In", "As", "In", "As", "In", "As", "In", "As", "In", "As", "In", "As", "In", "As", "In", "As", "In", "As", "In", "As", "In", "As", "In", "As", "In", "As", "In", "As", "In", "As", "In", "As", "In", "As", "In", "As", "In", "In", "As", "As", "In", "As", "In", "As", "As", "In", "As", "In", "In", "As", "In", "As", "In", "In", "As", "As", "In", "In", "As", "As", "In", "As", "In", "As", "In", "As", "As", "In", "P", "P", "P", "P", "P", "P", "P", "V", "P", "V", "P", "P", "P", "P", "P", "V", "V", "P", "P", "P", "P", "P", "P", "P", "P", "V", "V", "P", "P", "P", "P", "P", "P", "P", "P", "V", "V", "P", "P", "P", "P", "P", "P", "P", "P", "V", "V", "P", "P", "P", "P", "P", "P", "P", "P", "V", "V", "P", "P"], "cartesian_positions_angstrom": [[-13.492, 5.043, -18.54], [-4.848, 1.941, -18.359], [-10.739, 1.87, -18.202], [-2.052, 4.98, -18.11], [-14.604, 1.976, -17.57], [-6.069, 4.902, -17.428], [-15.379, 4.259, -17.432], [-6.796, 1.065, -17.348], [-1.848, 2.884, -17.265], [-7.565, 3.285, -17.196], [-16.154, 0.384, -17.268], [-10.562, 5.916, -17.246], [-11.695, 2.789, -16.447], [-2.908, 5.825, -16.246], [-12.638, 5.016, -16.331], [0.031, 3.308, -16.191], [-3.819, 1.936, -16.15], [-8.795, 0.31, -15.999], [-4.461, 4.225, -15.983], [-13.194, 1.219, -16.021], [-16.962, 1.259, -15.422], [-5.792, 1.079, -15.234], [-14.569, 4.446, -15.242], [-9.993, 2.257, -14.542], [-1.153, 4.761, -14.366], [-14.82, 2.147, -14.194], [-9.272, 5.009, -14.117], [-5.445, 5.172, -14.08], [-11.776, 4.976, -14.091], [-2.92, 2.714, -14.007], [-7.042, 2.96, -13.95], [-0.016, 5.934, -12.051], [-2.191, 1.499, -12.015], [-10.735, 1.73, -11.952], [-12.709, 6.083, -11.836], [-15.047, 1.252, -11.791], [-4.382, 0.051, -11.749], [-8.673, 0.136, -11.664], [-6.52, 1.626, -11.688], [-0.005, 4.546, -9.791], [-2.161, 3.029, -9.786], [-15.115, 3.025, -9.768], [-12.945, 4.552, -9.72], [-4.313, 4.557, -9.69], [-10.775, 3.101, -9.68], [-8.638, 4.608, -9.639], [-6.496, 3.102, -9.548], [-2.13, 1.533, -7.602], [0.009, 6.078, -7.584], [-15.125, 1.53, -7.586], [-10.817, 1.528, -7.573], [-12.979, 6.105, -7.552], [-4.27, 6.114, -7.534], [-8.654, 0.041, -7.495], [-6.458, 1.494, -7.5], [-10.797, 3.054, -5.399], [-12.957, 4.581, -5.399], [-6.478, 3.054, -5.399], [-8.638, 4.581, -5.399], [-2.16, 3.054, -5.399], [-4.319, 4.581, -5.399], [-15.116, 3.054, -5.399], [0.0, 4.581, -5.399], [-8.638, 0.0, -3.239], [-10.797, 1.527, -3.239], [-4.319, 0.0, -3.239], [-6.478, 1.527, -3.239], [0.0, 0.0, -3.239], [-2.16, 1.527, -3.239], [-12.957, 0.0, -3.239], [-15.116, 1.527, -3.239], [-6.478, 3.054, -1.08], [-8.638, 4.581, -1.08], [-2.16, 3.054, -1.08], [-4.319, 4.581, -1.08], [-15.116, 3.054, -1.08], [0.0, 4.581, -1.08], [-10.797, 3.054, -1.08], [-12.957, 4.581, -1.08], [-4.319, 0.0, 1.08], [-6.478, 1.527, 1.08], [0.0, 0.0, 1.08], [-2.16, 1.527, 1.08], [-12.957, 0.0, 1.08], [-15.116, 1.527, 1.08], [-8.638, 0.0, 1.08], [-10.797, 1.527, 1.08], [-2.16, 3.054, 3.239], [-4.319, 4.581, 3.239], [-15.116, 3.054, 3.239], [0.0, 4.581, 3.239], [-10.797, 3.054, 3.239], [-12.957, 4.581, 3.239], [-6.478, 3.054, 3.239], [-8.638, 4.581, 3.239], [0.0, 0.0, 5.399], [-2.16, 1.527, 5.399], [-12.957, 0.0, 5.399], [-15.116, 1.527, 5.399], [-8.638, 0.0, 5.399], [-10.797, 1.527, 5.399], [-4.319, 0.0, 5.399], [-6.478, 1.527, 5.399], [-6.475, 3.096, 7.49], [-10.812, 3.069, 7.498], [-12.982, 4.562, 7.529], [-8.647, 4.57, 7.557], [-15.159, 3.053, 7.554], [-4.291, 4.589, 7.575], [-2.13, 3.037, 7.585], [-0.019, 4.612, 7.636], [-6.55, 1.462, 9.606], [-4.289, 0.114, 9.644], [-10.796, 1.5, 9.612], [-12.988, 6.119, 9.641], [-8.709, 6.042, 9.73], [-15.158, 1.5, 9.727], [-17.275, 6.063, 9.864], [-2.118, 1.574, 9.868], [-6.695, 3.314, 11.375], [-10.618, 3.152, 11.625], [-12.94, 4.393, 11.643], [-4.426, 4.581, 11.725], [-15.152, 2.955, 11.904], [-2.2, 3.168, 12.017], [-8.648, 4.837, 12.107], [-17.232, 4.603, 12.156], [-12.804, 6.052, 13.57], [-10.726, 1.512, 13.72], [-5.36, 5.31, 14.041], [-14.759, 1.623, 14.129], [-16.356, 5.625, 14.531], [-2.81, 2.219, 14.585], [-7.313, 2.285, 14.889], [-8.874, 0.099, 15.109], [-2.971, 6.078, 15.378], [-11.705, 2.698, 15.421], [-0.75, 2.923, 15.532], [-13.061, 6.071, 16.149], [-8.701, 3.788, 16.187], [-4.327, 3.212, 16.271], [-0.371, 0.872, 16.365], [-13.702, 2.276, 16.409], [-14.615, 4.518, 16.456], [-4.924, 5.443, 16.607], [-5.828, 1.558, 16.569], [-1.426, 3.885, 17.446], [-9.946, 0.852, 17.396], [-6.957, 4.434, 17.456], [-15.734, 1.341, 17.445], [-10.735, 3.066, 17.508], [-2.198, 0.012, 17.63], [-11.499, 5.36, 17.571], [-2.942, 2.291, 17.794], [-15.519, 5.349, 18.3], [-6.791, 2.369, 18.409], [-12.698, 2.259, 18.567], [-4.068, 5.313, 18.751], [-8.019, 5.31, 19.21], [-16.696, 2.233, 19.223], [-8.754, 1.455, 19.394], [-0.155, 4.49, 19.394], [-3.926, 3.206, 19.523], [-12.531, 0.141, 19.364], [-9.524, 3.662, 19.536], [-0.932, 0.581, 19.599], [-5.024, 0.099, 20.501], [-13.63, 3.148, 20.354], [-10.641, 0.5, 20.517], [-2.017, 3.556, 20.595], [-5.811, 2.294, 20.61], [-14.433, 5.343, 20.485], [-6.551, 4.559, 20.731], [-15.162, 1.503, 20.657], [-10.458, 4.522, 21.349], [-1.852, 1.462, 21.404], [-7.755, 1.436, 21.624], [-16.372, 4.524, 21.569], [-11.672, 1.412, 22.252], [-3.059, 4.48, 22.322], [-12.405, 3.679, 22.37], [-3.786, 0.636, 22.488], [-7.575, 5.463, 22.467], [-16.202, 2.435, 22.39], [-13.201, 5.879, 22.493], [-4.579, 2.828, 22.634], [-8.688, 2.301, 23.431], [-0.029, 5.404, 23.371], [-14.296, 2.801, 23.476], [-5.673, 5.804, 23.606], [-9.448, 4.512, 23.595], [-0.797, 1.492, 23.568], [-10.202, 0.662, 23.775], [-1.533, 3.746, 23.751]]}, "structure_relaxed_in_r2scan": {"lattice_angstrom": [[0.0, 6.108, 0.0], [-17.276, 0.0, 0.0], [-0.697, 1.771, 42.78]], "species": ["P", "P", "P", "P", "P", "P", "V", "V", "P", "P", "P", "P", "P", "P", "V", "P", "V", "P", "P", "P", "P", "P", "P", "In", "In", "In", "As", "As", "As", "As", "In", "In", "As", "As", "In", "As", "In", "In", "As", "As", "In", "In", "As", "As", "In", "As", "In", "As", "In", "As", "As", "In", "In", "In", "As", "In", "As", "In", "As", "In", "As", "In", "As", "In", "As", "In", "As", "In", "As", "In", "As", "In", "As", "In", "As", "In", "As", "In", "As", "In", "As", "In", "As", "In", "As", "In", "As", "In", "As", "In", "As", "In", "As", "In", "As", "In", "As", "In", "As", "In", "As", "In", "As", "In", "In", "As", "As", "In", "As", "In", "As", "As", "In", "As", "In", "In", "As", "In", "As", "In", "In", "As", "As", "In", "In", "As", "As", "In", "As", "In", "As", "In", "As", "As", "In", "P", "P", "P", "P", "P", "P", "P", "V", "P", "V", "P", "P", "P", "P", "P", "V", "V", "P", "P", "P", "P", "P", "P", "P", "P", "V", "V", "P", "P", "P", "P", "P", "P", "P", "P", "V", "V", "P", "P", "P", "P", "P", "P", "P", "P", "V", "V", "P", "P", "P", "P", "P", "P", "P", "P", "V", "V", "P", "P"], "cartesian_positions_angstrom": [[-13.485, 5.024, -18.545], [-4.842, 1.947, -18.371], [-10.734, 1.885, -18.201], [-2.057, 4.969, -18.12], [-14.578, 1.961, -17.589], [-6.036, 4.878, -17.465], [-15.354, 4.26, -17.437], [-6.771, 1.047, -17.358], [-1.84, 2.878, -17.291], [-7.56, 3.276, -17.166], [-16.157, 0.401, -17.267], [-10.575, 5.931, -17.282], [-11.652, 2.779, -16.412], [-2.894, 5.813, -16.245], [-12.684, 5.016, -16.339], [0.051, 3.305, -16.22], [-3.819, 1.924, -16.152], [-8.77, 0.297, -16.07], [-4.44, 4.233, -15.997], [-13.169, 1.229, -16.026], [-16.974, 1.274, -15.422], [-5.812, 1.023, -15.241], [-14.591, 4.432, -15.239], [-9.893, 2.339, -14.533], [-1.157, 4.725, -14.406], [-14.82, 2.141, -14.201], [-9.328, 5.168, -14.115], [-5.493, 5.103, -14.103], [-11.786, 5.033, -14.099], [-2.914, 2.716, -13.999], [-7.091, 2.886, -14.005], [-0.028, 5.873, -12.116], [-2.188, 1.462, -12.007], [-10.783, 1.818, -11.927], [-12.706, 6.116, -11.835], [-15.069, 1.238, -11.802], [-4.388, 0.029, -11.811], [-8.714, 0.222, -11.669], [-6.505, 1.629, -11.7], [-0.031, 4.539, -9.8], [-2.184, 2.995, -9.809], [-15.125, 3.023, -9.793], [-12.963, 4.576, -9.705], [-4.316, 4.564, -9.704], [-10.785, 3.129, -9.659], [-8.641, 4.634, -9.657], [-6.499, 3.104, -9.571], [-2.134, 1.53, -7.588], [0.006, 6.065, -7.61], [-15.136, 1.539, -7.581], [-10.818, 1.53, -7.554], [-12.989, 6.117, -7.558], [-4.278, 6.113, -7.557], [-8.648, 0.042, -7.515], [-6.461, 1.506, -7.494], [-10.797, 3.054, -5.399], [-12.957, 4.581, -5.399], [-6.478, 3.054, -5.399], [-8.638, 4.581, -5.399], [-2.16, 3.054, -5.399], [-4.319, 4.581, -5.399], [-15.116, 3.054, -5.399], [0.0, 4.581, -5.399], [-8.638, 0.0, -3.239], [-10.797, 1.527, -3.239], [-4.319, 0.0, -3.239], [-6.478, 1.527, -3.239], [0.0, 0.0, -3.239], [-2.16, 1.527, -3.239], [-12.957, 0.0, -3.239], [-15.116, 1.527, -3.239], [-6.478, 3.054, -1.08], [-8.638, 4.581, -1.08], [-2.16, 3.054, -1.08], [-4.319, 4.581, -1.08], [-15.116, 3.054, -1.08], [0.0, 4.581, -1.08], [-10.797, 3.054, -1.08], [-12.957, 4.581, -1.08], [-4.319, 0.0, 1.08], [-6.478, 1.527, 1.08], [0.0, 0.0, 1.08], [-2.16, 1.527, 1.08], [-12.957, 0.0, 1.08], [-15.116, 1.527, 1.08], [-8.638, 0.0, 1.08], [-10.797, 1.527, 1.08], [-2.16, 3.054, 3.239], [-4.319, 4.581, 3.239], [-15.116, 3.054, 3.239], [0.0, 4.581, 3.239], [-10.797, 3.054, 3.239], [-12.957, 4.581, 3.239], [-6.478, 3.054, 3.239], [-8.638, 4.581, 3.239], [0.0, 0.0, 5.399], [-2.16, 1.527, 5.399], [-12.957, 0.0, 5.399], [-15.116, 1.527, 5.399], [-8.638, 0.0, 5.399], [-10.797, 1.527, 5.399], [-4.319, 0.0, 5.399], [-6.478, 1.527, 5.399], [-6.479, 3.082, 7.527], [-10.81, 3.065, 7.514], [-12.983, 4.566, 7.525], [-8.647, 4.571, 7.546], [-15.16, 3.05, 7.567], [-4.298, 4.591, 7.569], [-2.139, 3.032, 7.606], [-0.024, 4.612, 7.628], [-6.555, 1.469, 9.642], [-4.298, 0.107, 9.663], [-10.793, 1.509, 9.625], [-12.975, 6.114, 9.66], [-8.705, 6.029, 9.741], [-15.156, 1.494, 9.718], [-17.285, 6.056, 9.88], [-2.123, 1.584, 9.878], [-6.701, 3.272, 11.498], [-10.636, 3.134, 11.68], [-12.945, 4.397, 11.647], [-4.434, 4.57, 11.718], [-15.162, 2.964, 11.901], [-2.212, 3.181, 12.058], [-8.674, 4.838, 12.11], [-17.233, 4.621, 12.164], [-12.808, 6.089, 13.568], [-10.689, 1.47, 13.726], [-5.292, 5.394, 14.035], [-14.765, 1.647, 14.114], [-16.356, 5.675, 14.534], [-2.78, 2.198, 14.596], [-7.297, 2.267, 14.901], [-8.823, 0.076, 15.12], [-2.88, 6.042, 15.307], [-11.679, 2.726, 15.383], [-0.701, 2.91, 15.549], [-13.061, 6.076, 16.15], [-8.686, 3.794, 16.207], [-4.303, 3.216, 16.273], [-0.356, 0.882, 16.384], [-13.633, 2.318, 16.42], [-14.64, 4.564, 16.418], [-4.884, 5.452, 16.6], [-5.8, 1.567, 16.57], [-1.387, 3.881, 17.438], [-9.934, 0.85, 17.385], [-6.923, 4.427, 17.478], [-15.726, 1.335, 17.465], [-10.758, 3.078, 17.488], [-2.252, 0.013, 17.587], [-11.5, 5.385, 17.587], [-2.935, 2.308, 17.792], [-15.521, 5.357, 18.299], [-6.774, 2.36, 18.401], [-12.674, 2.254, 18.577], [-4.066, 5.306, 18.739], [-8.023, 5.291, 19.206], [-16.706, 2.217, 19.224], [-8.746, 1.437, 19.381], [-0.156, 4.486, 19.392], [-3.928, 3.207, 19.525], [-12.527, 0.145, 19.375], [-9.533, 3.641, 19.534], [-0.951, 0.569, 19.596], [-5.037, 0.097, 20.479], [-13.645, 3.143, 20.351], [-10.631, 0.493, 20.508], [-2.013, 3.554, 20.582], [-5.8, 2.294, 20.619], [-14.431, 5.343, 20.485], [-6.557, 4.563, 20.728], [-15.173, 1.501, 20.652], [-10.463, 4.519, 21.348], [-1.857, 1.462, 21.404], [-7.759, 1.444, 21.62], [-16.374, 4.517, 21.566], [-11.684, 1.4, 22.237], [-3.062, 4.475, 22.304], [-12.419, 3.68, 22.347], [-3.808, 0.635, 22.461], [-7.595, 5.468, 22.46], [-16.208, 2.439, 22.389], [-13.215, 5.88, 22.496], [-4.583, 2.833, 22.635], [-8.708, 2.31, 23.417], [-0.033, 5.402, 23.37], [-14.303, 2.792, 23.464], [-5.687, 5.794, 23.575], [-9.462, 4.529, 23.597], [-0.801, 1.497, 23.574], [-10.222, 0.679, 23.762], [-1.548, 3.763, 23.738]]}}, {"contact_face": "(110)", "contact_strains_percent": [4.9, -4.5], "area_angstrom2": 105.5, "formula": "As52In52P82V18", "electron_barrier_eV": -0.44, "hole_barrier_eV": 0.69, "interface_energy_J_per_m2": 0.83, "rough_electron_barriers_at_the_semiconductors_upper_and_lower_faces_from_the_field_in_its_middle_eV": [-0.37, -0.5], "k_mesh": [4, 2, 1], "largest_force_eV_per_angstrom": 0.081, "relaxation_settled": true, "thickest_mixed_layer_angstrom": 0.0, "contact_atoms": 100, "contact_atoms_over_3.6_angstrom_from_the_semiconductors": 75, "structure_from_the_learned_potential": {"lattice_angstrom": [[4.319, 6.108, 0.0], [-12.957, 6.108, 0.0], [-3.336, 4.963, 43.15]], "species": ["V", "V", "P", "V", "P", "P", "P", "P", "V", "V", "P", "V", "P", "P", "P", "P", "P", "P", "P", "P", "P", "P", "P", "P", "P", "P", "In", "As", "As", "In", "As", "As", "In", "In", "In", "As", "As", "In", "In", "In", "As", "As", "As", "In", "In", "As", "As", "As", "In", "In", "As", "As", "In", "In", "In", "In", "As", "As", "In", "As", "In", "As", "In", "As", "In", "As", "In", "As", "In", "As", "In", "As", "In", "As", "In", "As", "In", "As", "In", "As", "In", "As", "In", "As", "In", "As", "In", "As", "In", "As", "In", "As", "In", "As", "In", "As", "In", "As", "In", "As", "In", "As", "In", "As", "In", "As", "In", "As", "As", "In", "In", "In", "As", "As", "As", "In", "In", "As", "As", "As", "In", "In", "In", "As", "As", "In", "As", "In", "As", "In", "P", "P", "P", "P", "P", "P", "P", "P", "P", "P", "P", "P", "P", "P", "V", "P", "P", "V", "V", "P", "P", "P", "V", "V", "P", "V", "P", "P", "P", "P", "P", "P", "P", "P", "P", "P", "P", "P", "P", "P", "P", "P", "P", "P", "V", "V", "V", "P", "P", "P", "P", "P", "P", "V", "V", "V", "P", "P", "P", "P", "P", "P", "P", "P", "P", "P", "P", "P", "P", "P", "P", "P", "P", "P"], "cartesian_positions_angstrom": [[-7.892, 10.14, -18.58], [-0.693, 3.997, -18.527], [-9.525, 6.694, -18.481], [-6.452, 4.08, -18.479], [1.985, 6.636, -18.466], [-3.655, 6.695, -18.384], [-7.41, 6.323, -17.991], [-0.214, 0.132, -17.974], [-3.38, 2.728, -17.963], [-10.49, 8.881, -17.951], [-1.489, 6.283, -17.958], [-4.738, 8.915, -17.916], [-5.962, 10.955, -17.453], [-4.439, 4.865, -17.397], [1.25, 4.79, -17.389], [-8.538, 9.173, -16.623], [-1.449, 2.857, -16.58], [-3.065, 9.506, -16.526], [-0.372, 7.447, -16.334], [-7.613, 7.209, -15.994], [-0.371, 1.002, -15.946], [-11.183, 7.771, -15.919], [-5.521, 7.818, -15.857], [-4.173, 6.055, -15.544], [1.015, 5.972, -15.52], [-10.594, 5.652, -15.453], [-1.928, 8.513, -14.493], [-8.472, 10.207, -14.341], [-8.75, 4.933, -14.22], [-2.171, 3.345, -14.148], [-4.552, 4.513, -13.869], [0.147, 4.649, -13.842], [-10.761, 9.039, -13.709], [-6.123, 9.087, -13.618], [-8.689, 12.044, -12.151], [-2.058, 1.623, -12.065], [-2.182, 7.635, -12.0], [-8.724, 6.164, -11.846], [0.087, 6.282, -11.77], [-4.285, 6.048, -11.695], [-10.935, 7.522, -11.647], [-6.451, 7.499, -11.63], [-8.674, 10.696, -9.806], [-2.047, 3.022, -9.771], [-6.491, 3.085, -9.767], [-8.649, 4.576, -9.736], [0.022, 4.66, -9.7], [-4.252, 4.475, -9.639], [-6.509, 9.196, -9.615], [2.135, 3.084, -9.598], [-2.166, 7.655, -7.606], [-2.133, 1.534, -7.588], [-8.648, 12.188, -7.582], [-8.631, 6.098, -7.553], [-4.303, 6.105, -7.536], [0.002, 6.15, -7.519], [-6.473, 7.615, -7.525], [-10.804, 7.601, -7.519], [-6.478, 9.162, -5.399], [-8.638, 4.581, -5.399], [-6.478, 3.054, -5.399], [-4.319, 4.581, -5.399], [-10.797, 9.162, -5.399], [-8.638, 10.689, -5.399], [-2.16, 3.054, -5.399], [0.0, 4.581, -5.399], [-8.638, 6.108, -3.239], [-6.478, 7.635, -3.239], [-4.319, 6.108, -3.239], [-2.16, 7.635, -3.239], [-12.957, 6.108, -3.239], [-10.797, 7.635, -3.239], [0.0, 6.108, -3.239], [-2.16, 1.527, -3.239], [-6.478, 9.162, -1.08], [-8.638, 4.581, -1.08], [-6.478, 3.054, -1.08], [-4.319, 4.581, -1.08], [2.16, 3.054, -1.08], [-8.638, 10.689, -1.08], [-2.16, 3.054, -1.08], [0.0, 4.581, -1.08], [-8.638, 6.108, 1.08], [-6.478, 7.635, 1.08], [-4.319, 6.108, 1.08], [-2.16, 7.635, 1.08], [-12.957, 6.108, 1.08], [-10.797, 7.635, 1.08], [0.0, 6.108, 1.08], [-2.16, 1.527, 1.08], [-6.478, 9.162, 3.239], [-8.638, 4.581, 3.239], [-6.478, 3.054, 3.239], [-4.319, 4.581, 3.239], [-10.797, 9.162, 3.239], [-8.638, 10.689, 3.239], [-2.16, 3.054, 3.239], [0.0, 4.581, 3.239], [-8.638, 6.108, 5.399], [-6.478, 7.635, 5.399], [-4.319, 6.108, 5.399], [-2.16, 7.635, 5.399], [-12.957, 6.108, 5.399], [-10.797, 7.635, 5.399], [0.0, 6.108, 5.399], [-2.16, 1.527, 5.399], [-6.523, 3.126, 7.463], [-4.312, 4.534, 7.488], [0.093, 4.574, 7.539], [-2.085, 3.086, 7.543], [-10.747, 9.102, 7.549], [-6.562, 9.181, 7.591], [-8.686, 4.58, 7.607], [-8.692, 10.736, 7.653], [-2.175, 7.524, 9.439], [-4.451, 6.221, 9.465], [0.145, 6.322, 9.497], [-10.771, 7.421, 9.618], [-2.07, 1.747, 9.838], [-6.573, 7.694, 9.84], [-8.566, 5.947, 9.887], [4.254, 6.081, 9.925], [2.102, 3.099, 11.476], [-4.681, 4.691, 11.563], [0.063, 4.8, 11.62], [-2.147, 8.709, 11.711], [-8.584, 10.344, 12.012], [-2.342, 3.364, 12.048], [-8.567, 4.121, 12.031], [-6.383, 8.508, 12.45], [-0.073, 8.018, 13.124], [0.901, 1.774, 13.27], [-5.202, 6.014, 13.388], [2.671, 6.75, 13.562], [0.511, 5.929, 13.619], [-10.962, 6.066, 13.64], [-3.134, 6.674, 13.616], [-8.91, 6.863, 13.646], [-9.215, 10.979, 14.198], [-7.979, 4.915, 14.168], [-2.134, 4.757, 14.304], [-6.25, 9.116, 15.047], [-4.751, 2.904, 15.057], [0.973, 2.918, 15.131], [-5.979, 5.003, 15.518], [-1.868, 1.521, 15.623], [-3.318, 7.636, 15.601], [-0.222, 4.973, 15.661], [-7.369, 11.141, 15.689], [-9.04, 7.691, 15.658], [-6.916, 7.265, 16.072], [-1.204, 7.203, 16.129], [-10.003, 9.893, 16.177], [-4.285, 9.904, 16.153], [0.244, 1.106, 16.205], [-2.835, 3.768, 16.239], [1.752, 5.816, 16.736], [-9.739, 5.86, 16.758], [-4.037, 5.814, 16.719], [-8.082, 10.101, 17.59], [-6.655, 4.015, 17.501], [-0.901, 3.981, 17.603], [-10.764, 8.796, 18.146], [-5.02, 8.781, 18.12], [-3.595, 2.65, 18.152], [0.086, 2.005, 18.201], [-7.103, 8.096, 18.149], [-1.377, 8.11, 18.143], [1.724, 6.762, 18.743], [-9.79, 6.795, 18.751], [-4.063, 6.772, 18.718], [-8.13, 11.05, 19.588], [-6.69, 4.948, 19.53], [-0.935, 4.946, 19.579], [-7.845, 7.002, 20.104], [-2.12, 6.999, 20.096], [-0.66, 0.895, 20.128], [2.019, 3.547, 20.188], [-5.201, 9.65, 20.16], [-3.77, 3.533, 20.174], [-1.652, 3.108, 20.647], [-8.824, 9.223, 20.681], [-3.087, 9.218, 20.62], [-4.749, 5.754, 20.686], [1.029, 5.752, 20.696], [-10.492, 5.759, 20.696], [-0.163, 7.801, 21.24], [1.302, 1.706, 21.26], [-5.909, 7.816, 21.252], [2.969, 5.996, 22.073], [-8.545, 5.975, 22.027], [-2.809, 5.998, 22.059], [0.274, 4.658, 22.647], [-6.884, 10.8, 22.691], [-5.5, 4.636, 22.644], [-1.828, 4.007, 22.653], [-8.992, 10.146, 22.705], [-7.595, 3.966, 22.662], [-4.53, 2.644, 23.234], [1.251, 2.661, 23.261], [-5.966, 8.756, 23.272], [-1.405, 0.855, 24.046], [-8.621, 6.937, 23.988], [-2.851, 6.928, 24.063]]}, "structure_relaxed_in_r2scan": {"lattice_angstrom": [[4.319, 6.108, 0.0], [-12.957, 6.108, 0.0], [-3.308, 4.879, 43.172]], "species": ["V", "V", "P", "V", "P", "P", "P", "P", "V", "V", "P", "V", "P", "P", "P", "P", "P", "P", "P", "P", "P", "P", "P", "P", "P", "P", "In", "As", "As", "In", "As", "As", "In", "In", "In", "As", "As", "In", "In", "In", "As", "As", "As", "In", "In", "As", "As", "As", "In", "In", "As", "As", "In", "In", "In", "In", "As", "As", "In", "As", "In", "As", "In", "As", "In", "As", "In", "As", "In", "As", "In", "As", "In", "As", "In", "As", "In", "As", "In", "As", "In", "As", "In", "As", "In", "As", "In", "As", "In", "As", "In", "As", "In", "As", "In", "As", "In", "As", "In", "As", "In", "As", "In", "As", "In", "As", "In", "As", "As", "In", "In", "In", "As", "As", "As", "In", "In", "As", "As", "As", "In", "In", "In", "As", "As", "In", "As", "In", "As", "In", "P", "P", "P", "P", "P", "P", "P", "P", "P", "P", "P", "P", "P", "P", "V", "P", "P", "V", "V", "P", "P", "P", "V", "V", "P", "V", "P", "P", "P", "P", "P", "P", "P", "P", "P", "P", "P", "P", "P", "P", "P", "P", "P", "P", "V", "V", "V", "P", "P", "P", "P", "P", "P", "V", "V", "V", "P", "P", "P", "P", "P", "P", "P", "P", "P", "P", "P", "P", "P", "P", "P", "P", "P", "P"], "cartesian_positions_angstrom": [[-7.922, 10.196, -18.583], [-0.711, 4.053, -18.547], [-9.52, 6.733, -18.492], [-6.475, 4.114, -18.476], [1.987, 6.664, -18.445], [-3.642, 6.726, -18.376], [-7.407, 6.38, -18.003], [-0.21, 0.192, -18.004], [-3.356, 2.783, -17.947], [-10.438, 8.937, -17.95], [-1.476, 6.32, -17.987], [-4.668, 8.968, -17.918], [-5.981, 11.004, -17.45], [-4.465, 4.908, -17.377], [1.242, 4.805, -17.368], [-8.525, 9.196, -16.624], [-1.41, 2.866, -16.603], [-3.028, 9.506, -16.496], [-0.358, 7.45, -16.308], [-7.589, 7.242, -15.994], [-0.35, 1.022, -15.962], [-11.173, 7.805, -15.955], [-5.5, 7.867, -15.88], [-4.164, 6.098, -15.529], [1.013, 5.988, -15.479], [-10.628, 5.692, -15.438], [-1.943, 8.484, -14.471], [-8.509, 10.131, -14.215], [-8.712, 5.007, -14.286], [-2.216, 3.323, -14.187], [-4.583, 4.519, -13.886], [0.114, 4.62, -13.845], [-10.809, 8.992, -13.71], [-6.059, 9.133, -13.638], [-8.721, 11.999, -12.186], [-2.062, 1.617, -12.074], [-2.17, 7.614, -11.971], [-8.723, 6.173, -11.905], [0.098, 6.245, -11.782], [-4.28, 6.023, -11.719], [-10.976, 7.47, -11.638], [-6.436, 7.507, -11.657], [-8.686, 10.665, -9.82], [-2.058, 2.995, -9.786], [-6.504, 3.076, -9.783], [-8.653, 4.593, -9.758], [0.02, 4.633, -9.692], [-4.258, 4.468, -9.64], [-6.5, 9.179, -9.644], [2.126, 3.042, -9.612], [-2.168, 7.657, -7.601], [-2.134, 1.526, -7.581], [-8.656, 12.162, -7.608], [-8.629, 6.09, -7.571], [-4.304, 6.1, -7.549], [-0.004, 6.138, -7.533], [-6.473, 7.62, -7.527], [-10.812, 7.586, -7.51], [-6.478, 9.162, -5.399], [-8.638, 4.581, -5.399], [-6.478, 3.054, -5.399], [-4.319, 4.581, -5.399], [-10.797, 9.162, -5.399], [-8.638, 10.689, -5.399], [-2.16, 3.054, -5.399], [0.0, 4.581, -5.399], [-8.638, 6.108, -3.239], [-6.478, 7.635, -3.239], [-4.319, 6.108, -3.239], [-2.16, 7.635, -3.239], [-12.957, 6.108, -3.239], [-10.797, 7.635, -3.239], [0.0, 6.108, -3.239], [-2.16, 1.527, -3.239], [-6.478, 9.162, -1.08], [-8.638, 4.581, -1.08], [-6.478, 3.054, -1.08], [-4.319, 4.581, -1.08], [2.16, 3.054, -1.08], [-8.638, 10.689, -1.08], [-2.16, 3.054, -1.08], [0.0, 4.581, -1.08], [-8.638, 6.108, 1.08], [-6.478, 7.635, 1.08], [-4.319, 6.108, 1.08], [-2.16, 7.635, 1.08], [-12.957, 6.108, 1.08], [-10.797, 7.635, 1.08], [0.0, 6.108, 1.08], [-2.16, 1.527, 1.08], [-6.478, 9.162, 3.239], [-8.638, 4.581, 3.239], [-6.478, 3.054, 3.239], [-4.319, 4.581, 3.239], [-10.797, 9.162, 3.239], [-8.638, 10.689, 3.239], [-2.16, 3.054, 3.239], [0.0, 4.581, 3.239], [-8.638, 6.108, 5.399], [-6.478, 7.635, 5.399], [-4.319, 6.108, 5.399], [-2.16, 7.635, 5.399], [-12.957, 6.108, 5.399], [-10.797, 7.635, 5.399], [0.0, 6.108, 5.399], [-2.16, 1.527, 5.399], [-6.517, 3.131, 7.473], [-4.307, 4.55, 7.49], [0.084, 4.586, 7.537], [-2.086, 3.073, 7.569], [-10.749, 9.115, 7.549], [-6.573, 9.196, 7.585], [-8.687, 4.589, 7.599], [-8.696, 10.76, 7.65], [-2.178, 7.545, 9.446], [-4.481, 6.271, 9.454], [0.133, 6.314, 9.526], [-10.784, 7.424, 9.588], [-2.08, 1.757, 9.86], [-6.613, 7.738, 9.83], [-8.579, 5.947, 9.898], [4.247, 6.08, 9.962], [2.168, 3.077, 11.49], [-4.699, 4.753, 11.541], [0.081, 4.761, 11.62], [-2.115, 8.753, 11.724], [-8.544, 10.355, 12.004], [-2.376, 3.443, 12.042], [-8.578, 4.119, 12.026], [-6.347, 8.474, 12.474], [-0.049, 8.038, 13.115], [0.92, 1.786, 13.237], [-5.246, 6.032, 13.412], [2.613, 6.73, 13.562], [0.475, 5.934, 13.619], [-10.954, 6.098, 13.675], [-3.18, 6.708, 13.64], [-8.905, 6.866, 13.668], [-9.262, 10.986, 14.197], [-8.006, 4.91, 14.189], [-2.195, 4.798, 14.306], [-6.198, 9.119, 15.056], [-4.73, 2.928, 15.053], [1.006, 2.949, 15.097], [-6.036, 4.996, 15.522], [-1.885, 1.508, 15.631], [-3.335, 7.634, 15.638], [-0.276, 4.969, 15.646], [-7.395, 11.128, 15.656], [-9.049, 7.686, 15.681], [-6.925, 7.29, 16.073], [-1.216, 7.221, 16.11], [-9.969, 9.887, 16.199], [-4.242, 9.906, 16.176], [0.234, 1.143, 16.165], [-2.816, 3.779, 16.27], [1.707, 5.8, 16.742], [-9.768, 5.851, 16.753], [-4.089, 5.814, 16.731], [-8.074, 10.088, 17.604], [-6.61, 3.987, 17.52], [-0.872, 3.966, 17.605], [-10.765, 8.779, 18.158], [-5.01, 8.784, 18.143], [-3.589, 2.632, 18.17], [0.077, 1.987, 18.19], [-7.095, 8.098, 18.159], [-1.378, 8.089, 18.145], [1.702, 6.75, 18.751], [-9.817, 6.778, 18.752], [-4.095, 6.774, 18.734], [-8.088, 11.046, 19.598], [-6.641, 4.939, 19.543], [-0.892, 4.94, 19.586], [-7.867, 6.983, 20.098], [-2.153, 6.98, 20.1], [-0.689, 0.871, 20.128], [2.027, 3.51, 20.21], [-5.185, 9.626, 20.192], [-3.758, 3.505, 20.198], [-1.636, 3.103, 20.641], [-8.811, 9.216, 20.678], [-3.067, 9.217, 20.622], [-4.698, 5.748, 20.717], [1.082, 5.745, 20.725], [-10.437, 5.746, 20.722], [-0.179, 7.775, 21.254], [1.285, 1.68, 21.279], [-5.919, 7.79, 21.267], [3.022, 5.97, 22.099], [-8.49, 5.954, 22.049], [-2.754, 5.962, 22.078], [0.304, 4.626, 22.665], [-6.853, 10.772, 22.715], [-5.47, 4.612, 22.677], [-1.806, 3.966, 22.662], [-8.972, 10.112, 22.715], [-7.57, 3.945, 22.674], [-4.538, 2.627, 23.251], [1.268, 2.642, 23.278], [-5.965, 8.74, 23.294], [-1.33, 0.827, 24.079], [-8.564, 6.917, 24.016], [-2.79, 6.904, 24.082]]}}, {"contact_face": "(110)", "contact_strains_percent": [5.3, -4.9], "area_angstrom2": 105.5, "formula": "As50In53P83V18", "electron_barrier_eV": -0.38, "hole_barrier_eV": 0.63, "interface_energy_J_per_m2": 0.91, "rough_electron_barriers_at_the_semiconductors_upper_and_lower_faces_from_the_field_in_its_middle_eV": [-0.58, -0.19], "k_mesh": [4, 2, 1], "largest_force_eV_per_angstrom": 0.038, "relaxation_settled": true, "thickest_mixed_layer_angstrom": 0.0, "contact_atoms": 101, "contact_atoms_over_3.6_angstrom_from_the_semiconductors": 77, "structure_from_the_learned_potential": {"lattice_angstrom": [[-8.638, 0.0, 0.0], [-4.319, -12.216, 0.0], [-4.776, -0.911, 43.329]], "species": ["V", "P", "V", "V", "P", "P", "P", "P", "V", "V", "P", "V", "P", "P", "P", "P", "P", "P", "P", "P", "P", "P", "P", "P", "P", "P", "In", "In", "As", "As", "In", "As", "In", "In", "As", "As", "In", "As", "In", "In", "As", "As", "In", "In", "As", "As", "In", "As", "In", "As", "In", "In", "As", "In", "As", "As", "In", "In", "As", "In", "As", "In", "As", "In", "As", "In", "As", "In", "As", "In", "As", "In", "As", "In", "As", "In", "As", "In", "As", "In", "As", "In", "As", "In", "As", "In", "As", "In", "As", "In", "As", "In", "As", "In", "As", "In", "As", "In", "As", "In", "As", "In", "As", "In", "As", "In", "As", "In", "As", "In", "In", "As", "As", "As", "In", "As", "In", "As", "In", "In", "As", "In", "As", "In", "As", "In", "In", "As", "In", "P", "P", "P", "P", "P", "P", "P", "P", "P", "P", "P", "P", "P", "P", "P", "V", "P", "P", "V", "V", "P", "V", "P", "P", "V", "P", "V", "P", "P", "P", "P", "P", "P", "P", "P", "P", "P", "P", "P", "P", "P", "P", "P", "P", "P", "V", "V", "V", "P", "P", "P", "P", "P", "P", "V", "V", "V", "P", "P", "P", "P", "P", "P", "P", "P", "P", "P", "P", "P", "P", "P", "P", "P", "P", "P"], "cartesian_positions_angstrom": [[-8.679, -7.182, -18.457], [-8.19, -3.192, -18.431], [-4.337, -3.1, -18.419], [-4.352, -11.23, -18.375], [-3.883, -7.308, -18.379], [-8.181, -11.334, -18.345], [-6.328, -2.024, -17.969], [-10.684, -6.113, -17.928], [-1.551, -2.172, -17.912], [-5.848, -6.208, -17.91], [-6.338, -10.159, -17.855], [-10.203, -10.273, -17.871], [-7.816, -5.179, -17.431], [-3.509, -9.253, -17.388], [-3.478, -1.116, -17.304], [-9.01, -8.583, -16.521], [-4.679, -4.549, -16.509], [-0.278, -0.635, -16.487], [-6.93, -1.327, -15.983], [-6.976, -9.175, -15.921], [-2.696, -5.377, -15.925], [-1.488, -3.545, -15.92], [-5.856, -7.311, -15.854], [-10.293, -11.582, -15.814], [-8.371, -4.766, -15.4], [-3.998, -0.108, -15.367], [-6.144, -3.577, -14.508], [-9.898, -7.338, -14.399], [-4.24, -7.95, -14.244], [-0.645, -0.358, -14.208], [-5.831, -10.097, -13.819], [-4.47, -1.603, -13.689], [-2.069, -2.557, -13.628], [-4.411, -6.241, -12.077], [-10.751, -10.382, -12.091], [-6.533, -4.665, -12.051], [-8.774, -6.123, -11.952], [-2.25, -4.538, -11.88], [-8.826, -12.083, -11.634], [-12.66, -12.062, -11.573], [-6.461, -10.882, -11.468], [-4.265, -7.589, -9.776], [-6.447, -3.196, -9.778], [-10.776, -9.185, -9.757], [-8.655, -7.589, -9.744], [-8.582, -1.646, -9.7], [-2.2, -3.053, -9.695], [-4.376, -1.572, -9.643], [-6.457, -9.03, -9.616], [-10.807, -10.67, -7.572], [-4.301, -6.117, -7.568], [-8.626, -0.014, -7.562], [-6.467, -4.615, -7.56], [-8.641, -6.103, -7.554], [-6.473, -10.689, -7.548], [-2.154, -4.576, -7.548], [-8.657, -12.197, -7.523], [-6.478, -3.054, -5.399], [-8.638, -7.635, -5.399], [-2.16, -3.054, -5.399], [-4.319, -7.635, -5.399], [-6.478, -9.162, -5.399], [-4.319, -1.527, -5.399], [-10.797, -9.162, -5.399], [-8.638, -1.527, -5.399], [-4.319, 0.0, -3.239], [-6.478, -4.581, -3.239], [0.0, 0.0, -3.239], [-2.16, -4.581, -3.239], [-4.319, -6.108, -3.239], [-6.478, -10.689, -3.239], [-8.638, -6.108, -3.239], [-10.797, -10.689, -3.239], [-6.478, -9.162, -1.08], [-4.319, -1.527, -1.08], [-10.797, -9.162, -1.08], [-8.638, -1.527, -1.08], [-2.16, -3.054, -1.08], [-4.319, -7.635, -1.08], [-6.478, -3.054, -1.08], [-8.638, -7.635, -1.08], [-4.319, -6.108, 1.08], [-6.478, -10.689, 1.08], [-8.638, -6.108, 1.08], [-10.797, -10.689, 1.08], [-8.638, 0.0, 1.08], [-2.16, -4.581, 1.08], [-4.319, 0.0, 1.08], [-6.478, -4.581, 1.08], [-2.16, -3.054, 3.239], [-4.319, -7.635, 3.239], [-6.478, -3.054, 3.239], [-8.638, -7.635, 3.239], [-10.797, -9.162, 3.239], [-8.638, -1.527, 3.239], [-6.478, -9.162, 3.239], [-4.319, -1.527, 3.239], [-8.638, 0.0, 5.399], [-2.16, -4.581, 5.399], [-4.319, 0.0, 5.399], [-6.478, -4.581, 5.399], [-8.638, -6.108, 5.399], [-10.797, -10.689, 5.399], [-4.319, -6.108, 5.399], [-6.478, -10.689, 5.399], [-6.451, -9.13, 7.452], [-4.317, -7.646, 7.51], [-6.458, -2.998, 7.522], [-8.653, -7.703, 7.54], [-10.84, -9.21, 7.552], [-2.181, -3.022, 7.555], [-8.632, -1.55, 7.591], [-4.319, -1.447, 7.693], [-6.322, -10.741, 9.523], [-4.391, -6.128, 9.62], [-2.176, -4.725, 9.622], [-8.589, -6.157, 9.649], [-6.496, -4.558, 9.684], [-8.622, -11.997, 9.786], [-8.596, -0.145, 9.819], [-10.891, -10.628, 9.804], [-5.958, -9.162, 11.545], [-8.355, -8.0, 11.639], [-10.974, -8.698, 11.699], [-4.412, -7.142, 12.006], [-6.946, -3.63, 12.078], [-2.036, -4.092, 12.137], [-9.008, -2.035, 12.195], [-8.47, -12.062, 12.607], [-5.451, -2.104, 13.476], [-10.148, -6.275, 13.545], [-5.713, -10.75, 13.558], [-8.229, -7.262, 13.85], [-12.36, -11.595, 13.89], [-6.885, -5.491, 13.982], [-3.686, -3.294, 14.03], [-11.201, -9.775, 14.047], [-2.646, -1.36, 14.161], [-9.247, -2.017, 14.594], [-9.236, -10.489, 14.62], [-4.967, -6.249, 14.695], [-6.145, -9.761, 15.437], [-6.145, -1.601, 15.497], [-10.475, -5.637, 15.548], [-8.088, -8.699, 15.942], [-3.264, -8.814, 15.961], [-7.621, -4.732, 15.974], [-3.791, -4.627, 16.042], [-8.062, -0.534, 16.048], [-3.276, -0.678, 16.134], [-5.263, -7.736, 16.475], [-5.771, -3.591, 16.497], [-10.063, -7.654, 16.487], [-9.58, -3.639, 16.51], [-5.735, -11.705, 16.556], [-9.595, -11.828, 16.587], [-7.214, -6.698, 17.033], [-11.515, -10.738, 17.102], [-2.882, -2.637, 17.148], [-4.005, -6.091, 17.87], [-8.33, -10.129, 17.852], [-8.332, -2.008, 17.87], [-5.286, -9.112, 18.469], [-5.298, -0.999, 18.499], [-9.593, -5.04, 18.454], [-6.432, -2.945, 18.514], [-10.729, -7.008, 18.506], [-6.422, -11.047, 18.527], [-7.686, -5.978, 19.081], [-12.016, -10.025, 19.121], [-3.382, -1.902, 19.153], [-4.515, -5.371, 19.89], [-8.837, -9.436, 19.882], [-8.839, -1.293, 19.899], [-10.748, -8.373, 20.458], [-2.117, -0.227, 20.463], [-6.436, -4.312, 20.449], [-5.96, -8.483, 20.476], [-5.969, -0.356, 20.501], [-1.637, -4.408, 20.472], [-8.427, -3.254, 20.959], [-4.112, -7.334, 20.945], [-8.443, -11.407, 20.952], [-3.637, -3.372, 20.986], [-7.957, -7.44, 20.961], [-12.276, -11.51, 20.987], [-9.871, -6.37, 21.528], [-5.557, -10.448, 21.543], [-5.557, -2.313, 21.566], [-6.7, -5.781, 22.3], [-11.009, -9.851, 22.325], [-2.372, -1.689, 22.322], [-7.979, -8.819, 22.914], [-7.971, -0.656, 22.955], [-3.651, -4.759, 22.907], [-9.097, -2.608, 22.968], [-4.792, -6.703, 22.943], [-9.102, -10.77, 22.967], [-10.368, -5.664, 23.553], [-6.068, -9.735, 23.561], [-6.06, -1.583, 23.597], [-7.202, -5.074, 24.32], [-11.512, -9.14, 24.348], [-2.876, -0.97, 24.342]]}, "structure_relaxed_in_r2scan": {"lattice_angstrom": [[-8.638, 0.0, 0.0], [-4.319, -12.216, 0.0], [-4.948, -0.991, 43.332]], "species": ["V", "P", "V", "V", "P", "P", "P", "P", "V", "V", "P", "V", "P", "P", "P", "P", "P", "P", "P", "P", "P", "P", "P", "P", "P", "P", "In", "In", "As", "As", "In", "As", "In", "In", "As", "As", "In", "As", "In", "In", "As", "As", "In", "In", "As", "As", "In", "As", "In", "As", "In", "In", "As", "In", "As", "As", "In", "In", "As", "In", "As", "In", "As", "In", "As", "In", "As", "In", "As", "In", "As", "In", "As", "In", "As", "In", "As", "In", "As", "In", "As", "In", "As", "In", "As", "In", "As", "In", "As", "In", "As", "In", "As", "In", "As", "In", "As", "In", "As", "In", "As", "In", "As", "In", "As", "In", "As", "In", "As", "In", "In", "As", "As", "As", "In", "As", "In", "As", "In", "In", "As", "In", "As", "In", "As", "In", "In", "As", "In", "P", "P", "P", "P", "P", "P", "P", "P", "P", "P", "P", "P", "P", "P", "P", "V", "P", "P", "V", "V", "P", "V", "P", "P", "V", "P", "V", "P", "P", "P", "P", "P", "P", "P", "P", "P", "P", "P", "P", "P", "P", "P", "P", "P", "P", "V", "V", "V", "P", "P", "P", "P", "P", "P", "V", "V", "V", "P", "P", "P", "P", "P", "P", "P", "P", "P", "P", "P", "P", "P", "P", "P", "P", "P", "P"], "cartesian_positions_angstrom": [[-8.589, -7.093, -18.447], [-8.153, -3.163, -18.454], [-4.24, -3.003, -18.405], [-4.283, -11.128, -18.36], [-3.836, -7.248, -18.423], [-8.143, -11.312, -18.367], [-6.298, -1.996, -18.006], [-10.642, -6.084, -17.938], [-1.567, -2.204, -17.944], [-5.872, -6.256, -17.953], [-6.321, -10.124, -17.875], [-10.22, -10.304, -17.879], [-7.773, -5.13, -17.426], [-3.48, -9.172, -17.444], [-3.43, -1.062, -17.295], [-9.057, -8.596, -16.54], [-4.693, -4.552, -16.549], [-0.294, -0.646, -16.543], [-6.939, -1.339, -16.042], [-7.01, -9.17, -15.945], [-2.707, -5.374, -15.947], [-1.474, -3.563, -15.922], [-5.926, -7.294, -15.799], [-10.304, -11.598, -15.84], [-8.356, -4.778, -15.389], [-3.99, -0.06, -15.36], [-6.168, -3.552, -14.557], [-10.025, -7.448, -14.391], [-4.258, -7.974, -14.219], [-0.639, -0.385, -14.221], [-5.848, -10.142, -13.883], [-4.474, -1.6, -13.716], [-2.083, -2.574, -13.64], [-4.43, -6.219, -12.084], [-10.729, -10.37, -12.109], [-6.575, -4.663, -12.086], [-8.794, -6.202, -12.062], [-2.238, -4.543, -11.884], [-8.821, -12.096, -11.656], [-12.666, -12.038, -11.624], [-6.475, -10.858, -11.501], [-4.264, -7.588, -9.777], [-6.472, -3.219, -9.801], [-10.772, -9.191, -9.769], [-8.668, -7.576, -9.757], [-8.588, -1.625, -9.724], [-2.209, -3.043, -9.72], [-4.402, -1.575, -9.646], [-6.472, -9.025, -9.631], [-10.818, -10.67, -7.566], [-4.3, -6.113, -7.581], [-8.634, -0.019, -7.58], [-6.472, -4.614, -7.553], [-8.647, -6.103, -7.572], [-6.48, -10.686, -7.549], [-2.157, -4.565, -7.551], [-8.666, -12.198, -7.537], [-6.478, -3.054, -5.399], [-8.638, -7.635, -5.399], [-2.16, -3.054, -5.399], [-4.319, -7.635, -5.399], [-6.478, -9.162, -5.399], [-4.319, -1.527, -5.399], [-10.797, -9.162, -5.399], [-8.638, -1.527, -5.399], [-4.319, 0.0, -3.239], [-6.478, -4.581, -3.239], [0.0, 0.0, -3.239], [-2.16, -4.581, -3.239], [-4.319, -6.108, -3.239], [-6.478, -10.689, -3.239], [-8.638, -6.108, -3.239], [-10.797, -10.689, -3.239], [-6.478, -9.162, -1.08], [-4.319, -1.527, -1.08], [-10.797, -9.162, -1.08], [-8.638, -1.527, -1.08], [-2.16, -3.054, -1.08], [-4.319, -7.635, -1.08], [-6.478, -3.054, -1.08], [-8.638, -7.635, -1.08], [-4.319, -6.108, 1.08], [-6.478, -10.689, 1.08], [-8.638, -6.108, 1.08], [-10.797, -10.689, 1.08], [-8.638, 0.0, 1.08], [-2.16, -4.581, 1.08], [-4.319, 0.0, 1.08], [-6.478, -4.581, 1.08], [-2.16, -3.054, 3.239], [-4.319, -7.635, 3.239], [-6.478, -3.054, 3.239], [-8.638, -7.635, 3.239], [-10.797, -9.162, 3.239], [-8.638, -1.527, 3.239], [-6.478, -9.162, 3.239], [-4.319, -1.527, 3.239], [-8.638, 0.0, 5.399], [-2.16, -4.581, 5.399], [-4.319, 0.0, 5.399], [-6.478, -4.581, 5.399], [-8.638, -6.108, 5.399], [-10.797, -10.689, 5.399], [-4.319, -6.108, 5.399], [-6.478, -10.689, 5.399], [-6.427, -9.146, 7.483], [-4.289, -7.657, 7.486], [-6.435, -2.98, 7.526], [-8.639, -7.711, 7.534], [-10.822, -9.243, 7.596], [-2.153, -3.008, 7.564], [-8.609, -1.526, 7.577], [-4.291, -1.425, 7.701], [-6.265, -10.743, 9.541], [-4.356, -6.123, 9.587], [-2.152, -4.697, 9.626], [-8.555, -6.137, 9.637], [-6.458, -4.54, 9.673], [-8.554, -12.008, 9.886], [-8.556, -0.194, 9.88], [-10.848, -10.637, 9.852], [-5.917, -9.164, 11.577], [-8.29, -7.958, 11.641], [-10.899, -8.678, 11.736], [-4.354, -7.143, 11.957], [-6.927, -3.609, 12.083], [-2.01, -3.997, 12.142], [-8.947, -1.967, 12.163], [-8.477, -12.014, 12.698], [-5.416, -2.085, 13.442], [-10.126, -6.235, 13.518], [-5.652, -10.769, 13.544], [-8.202, -7.183, 13.85], [-12.273, -11.545, 13.91], [-6.838, -5.444, 14.01], [-3.65, -3.232, 14.047], [-11.135, -9.713, 14.09], [-2.596, -1.314, 14.189], [-9.202, -1.984, 14.663], [-9.161, -10.41, 14.682], [-4.91, -6.216, 14.728], [-6.127, -9.772, 15.411], [-6.14, -1.613, 15.473], [-10.487, -5.656, 15.537], [-8.009, -8.614, 15.955], [-3.24, -8.795, 15.99], [-7.606, -4.702, 15.998], [-3.746, -4.567, 16.065], [-8.017, -0.477, 16.073], [-3.271, -0.648, 16.15], [-5.302, -7.779, 16.445], [-5.758, -3.571, 16.505], [-10.041, -7.64, 16.501], [-9.626, -3.679, 16.487], [-5.727, -11.688, 16.573], [-9.649, -11.89, 16.575], [-7.182, -6.642, 17.061], [-11.504, -10.707, 17.126], [-2.862, -2.584, 17.174], [-4.063, -6.119, 17.851], [-8.372, -10.15, 17.818], [-8.392, -2.031, 17.86], [-5.304, -9.122, 18.494], [-5.322, -1.017, 18.522], [-9.621, -5.055, 18.478], [-6.477, -2.926, 18.503], [-10.766, -6.984, 18.496], [-6.458, -11.019, 18.517], [-7.702, -5.953, 19.109], [-12.019, -10.003, 19.147], [-3.386, -1.877, 19.184], [-4.588, -5.425, 19.873], [-8.904, -9.479, 19.857], [-8.913, -1.338, 19.891], [-10.76, -8.338, 20.482], [-2.131, -0.186, 20.486], [-6.45, -4.274, 20.478], [-6.02, -8.494, 20.475], [-6.043, -0.369, 20.501], [-1.711, -4.422, 20.475], [-8.495, -3.276, 20.969], [-4.169, -7.357, 20.953], [-8.51, -11.42, 20.947], [-3.769, -3.449, 20.962], [-8.073, -7.514, 20.941], [-12.396, -11.581, 20.964], [-9.927, -6.365, 21.546], [-5.615, -10.43, 21.56], [-5.627, -2.309, 21.585], [-6.828, -5.844, 22.274], [-11.139, -9.917, 22.294], [-2.514, -1.742, 22.289], [-8.063, -8.879, 22.904], [-8.064, -0.708, 22.967], [-3.748, -4.814, 22.913], [-9.22, -2.616, 22.952], [-4.903, -6.722, 22.93], [-9.215, -10.792, 22.947], [-10.445, -5.657, 23.573], [-6.145, -9.747, 23.582], [-6.143, -1.597, 23.623], [-7.341, -5.154, 24.305], [-11.663, -9.22, 24.32], [-3.037, -1.042, 24.316]]}}, {"contact_face": "(021)", "contact_strains_percent": [3.0, -5.5], "area_angstrom2": 79.1, "formula": "As36In36P53V12", "electron_barrier_eV": -0.64, "hole_barrier_eV": 0.88, "interface_energy_J_per_m2": 1.05, "k_mesh": [4, 4, 1], "largest_force_eV_per_angstrom": 0.305, "relaxation_settled": true, "thickest_mixed_layer_angstrom": 0.0, "contact_atoms": 65, "contact_atoms_over_3.6_angstrom_from_the_semiconductors": 47, "structure_from_the_learned_potential": {"lattice_angstrom": [[4.319, 6.108, 0.0], [-8.638, 6.108, 0.0], [-1.73, -1.57, 39.223]], "species": ["P", "V", "P", "V", "V", "V", "P", "P", "P", "P", "P", "P", "P", "P", "P", "P", "As", "In", "In", "In", "As", "As", "In", "As", "As", "As", "In", "In", "As", "In", "In", "As", "In", "As", "In", "As", "In", "As", "In", "As", "In", "As", "In", "As", "In", "As", "In", "As", "In", "As", "In", "As", "In", "As", "In", "As", "In", "As", "In", "As", "In", "As", "In", "As", "In", "As", "In", "As", "In", "As", "In", "In", "As", "As", "In", "As", "As", "In", "In", "In", "As", "As", "As", "As", "In", "As", "In", "In", "P", "P", "P", "P", "P", "P", "P", "P", "P", "P", "V", "P", "V", "V", "V", "P", "P", "P", "P", "P", "P", "P", "P", "P", "P", "P", "P", "P", "P", "P", "P", "V", "V", "V", "V", "P", "P", "P", "P", "P", "P", "P", "P", "P", "P", "P", "P", "P", "P"], "cartesian_positions_angstrom": [[-4.38, 5.643, -16.089], [0.459, 7.465, -16.073], [-0.01, 2.525, -15.976], [-3.827, 10.53, -16.03], [-2.111, 5.902, -15.204], [-6.22, 8.891, -15.055], [-6.019, 4.683, -15.012], [-1.74, 1.556, -14.921], [-0.485, 9.057, -14.567], [-4.018, 8.953, -14.416], [0.073, 5.901, -14.389], [3.525, 5.749, -14.3], [-2.273, 7.818, -13.766], [1.704, 4.599, -13.753], [-3.2, 4.302, -13.608], [-1.567, 2.944, -13.111], [-6.34, 7.602, -12.443], [-8.473, 6.174, -11.894], [-4.418, 5.866, -11.83], [0.092, 6.109, -11.769], [-2.232, 7.406, -11.514], [-2.073, 1.497, -11.421], [-6.427, 8.99, -10.068], [-4.357, 10.67, -9.815], [0.114, 4.506, -9.704], [-4.373, 4.563, -9.571], [-2.211, 9.215, -9.577], [-2.144, 3.198, -9.445], [-6.497, 7.696, -7.682], [-4.284, 12.192, -7.589], [0.046, 6.086, -7.552], [-2.151, 7.581, -7.532], [-4.379, 6.173, -7.483], [2.193, 7.597, -7.479], [-2.16, 9.162, -5.399], [-4.319, 4.581, -5.399], [-6.478, 9.162, -5.399], [-4.319, 10.689, -5.399], [-2.16, 3.054, -5.399], [0.0, 4.581, -5.399], [-4.319, 6.108, -3.239], [-2.16, 7.635, -3.239], [-8.638, 6.108, -3.239], [-6.478, 7.635, -3.239], [0.0, 6.108, -3.239], [-2.16, 1.527, -3.239], [-2.16, 9.162, -1.08], [-4.319, 4.581, -1.08], [-6.478, 9.162, -1.08], [-4.319, 10.689, -1.08], [-2.16, 3.054, -1.08], [0.0, 4.581, -1.08], [-4.319, 6.108, 1.08], [-2.16, 7.635, 1.08], [-8.638, 6.108, 1.08], [-6.478, 7.635, 1.08], [0.0, 6.108, 1.08], [-2.16, 1.527, 1.08], [-2.16, 9.162, 3.239], [-4.319, 4.581, 3.239], [-6.478, 9.162, 3.239], [-4.319, 10.689, 3.239], [-2.16, 3.054, 3.239], [0.0, 4.581, 3.239], [-4.319, 6.108, 5.399], [-2.16, 7.635, 5.399], [-8.638, 6.108, 5.399], [-6.478, 7.635, 5.399], [0.0, 6.108, 5.399], [-2.16, 1.527, 5.399], [2.123, 3.078, 7.499], [-2.121, 9.189, 7.545], [-0.036, 4.569, 7.558], [-4.338, 10.652, 7.555], [-2.174, 3.019, 7.569], [-4.275, 4.606, 7.593], [-6.549, 7.484, 9.527], [-4.226, 6.273, 9.637], [-0.042, 6.097, 9.69], [4.208, 6.065, 9.691], [-2.065, 7.768, 9.793], [2.088, 7.627, 9.789], [0.057, 4.22, 11.652], [-4.302, 10.381, 11.701], [-6.346, 8.688, 11.793], [-4.15, 4.945, 11.928], [-1.867, 9.344, 11.984], [-2.304, 3.038, 11.98], [2.035, 6.292, 13.382], [0.033, 5.14, 13.782], [-4.972, 10.978, 13.837], [-5.569, 7.391, 13.922], [-0.916, 7.979, 13.943], [-3.838, 5.979, 14.082], [-3.35, 2.975, 14.467], [0.674, 3.247, 14.676], [-7.485, 6.229, 14.671], [-2.006, 10.545, 15.118], [-1.533, 6.214, 15.231], [2.236, 7.47, 15.236], [-5.838, 9.219, 15.396], [-4.126, 4.628, 16.09], [0.143, 1.629, 16.232], [-3.566, 9.495, 16.221], [0.646, 6.402, 16.352], [-2.211, 7.843, 16.756], [2.139, 4.806, 16.831], [-2.033, 4.784, 17.122], [-6.328, 7.824, 17.211], [-0.555, 9.036, 17.671], [3.772, 5.992, 17.755], [-0.669, 3.172, 17.764], [-4.942, 6.191, 17.684], [0.78, 7.419, 18.322], [-3.486, 10.47, 18.263], [-3.312, 7.409, 18.632], [0.997, 4.354, 18.69], [-1.894, 5.797, 19.151], [-6.215, 8.859, 19.198], [-5.681, 4.485, 19.222], [-1.385, 1.444, 19.265], [0.307, 5.998, 20.184], [-3.998, 9.08, 20.126], [-3.501, 4.672, 20.204], [0.81, 1.634, 20.249], [-2.068, 3.077, 20.765], [-6.375, 6.146, 20.723], [-1.858, 9.208, 21.092], [2.441, 6.158, 21.181], [-4.746, 7.382, 21.618], [-0.428, 4.284, 21.691], [-0.497, 7.588, 21.667], [-4.808, 10.657, 21.666], [-3.406, 5.731, 22.19], [0.935, 2.634, 22.254], [-7.48, 5.688, 22.609], [-3.158, 2.615, 22.649]]}, "structure_relaxed_in_r2scan": {"lattice_angstrom": [[4.319, 6.108, 0.0], [-8.638, 6.108, 0.0], [-1.782, -1.638, 39.363]], "species": ["P", "V", "P", "V", "V", "V", "P", "P", "P", "P", "P", "P", "P", "P", "P", "P", "As", "In", "In", "In", "As", "As", "In", "As", "As", "As", "In", "In", "As", "In", "In", "As", "In", "As", "In", "As", "In", "As", "In", "As", "In", "As", "In", "As", "In", "As", "In", "As", "In", "As", "In", "As", "In", "As", "In", "As", "In", "As", "In", "As", "In", "As", "In", "As", "In", "As", "In", "As", "In", "As", "In", "In", "As", "As", "In", "As", "As", "In", "In", "In", "As", "As", "As", "As", "In", "As", "In", "In", "P", "P", "P", "P", "P", "P", "P", "P", "P", "P", "V", "P", "V", "V", "V", "P", "P", "P", "P", "P", "P", "P", "P", "P", "P", "P", "P", "P", "P", "P", "P", "V", "V", "V", "V", "P", "P", "P", "P", "P", "P", "P", "P", "P", "P", "P", "P", "P", "P"], "cartesian_positions_angstrom": [[-4.417, 5.7, -16.148], [0.462, 7.551, -16.158], [-0.03, 2.584, -16.08], [-3.88, 10.565, -16.006], [-2.095, 5.978, -15.271], [-6.157, 9.016, -15.13], [-6.064, 4.678, -15.12], [-1.758, 1.633, -14.988], [-0.493, 9.108, -14.586], [-3.998, 8.97, -14.419], [0.075, 5.929, -14.603], [3.451, 5.8, -14.323], [-2.256, 7.868, -13.794], [1.627, 4.692, -13.733], [-3.234, 4.364, -13.645], [-1.585, 3.028, -13.173], [-6.328, 7.602, -12.396], [-8.508, 6.223, -11.91], [-4.392, 5.87, -11.817], [0.123, 6.034, -11.809], [-2.181, 7.385, -11.553], [-2.104, 1.542, -11.491], [-6.416, 8.962, -10.046], [-4.362, 10.672, -9.828], [0.126, 4.499, -9.68], [-4.364, 4.553, -9.561], [-2.21, 9.196, -9.615], [-2.133, 3.181, -9.478], [-6.498, 7.69, -7.655], [-4.284, 12.175, -7.609], [0.039, 6.089, -7.562], [-2.153, 7.595, -7.528], [-4.374, 6.164, -7.494], [2.194, 7.598, -7.485], [-2.16, 9.162, -5.399], [-4.319, 4.581, -5.399], [-6.478, 9.162, -5.399], [-4.319, 10.689, -5.399], [-2.16, 3.054, -5.399], [0.0, 4.581, -5.399], [-4.319, 6.108, -3.239], [-2.16, 7.635, -3.239], [-8.638, 6.108, -3.239], [-6.478, 7.635, -3.239], [0.0, 6.108, -3.239], [-2.16, 1.527, -3.239], [-2.16, 9.162, -1.08], [-4.319, 4.581, -1.08], [-6.478, 9.162, -1.08], [-4.319, 10.689, -1.08], [-2.16, 3.054, -1.08], [0.0, 4.581, -1.08], [-4.319, 6.108, 1.08], [-2.16, 7.635, 1.08], [-8.638, 6.108, 1.08], [-6.478, 7.635, 1.08], [0.0, 6.108, 1.08], [-2.16, 1.527, 1.08], [-2.16, 9.162, 3.239], [-4.319, 4.581, 3.239], [-6.478, 9.162, 3.239], [-4.319, 10.689, 3.239], [-2.16, 3.054, 3.239], [0.0, 4.581, 3.239], [-4.319, 6.108, 5.399], [-2.16, 7.635, 5.399], [-8.638, 6.108, 5.399], [-6.478, 7.635, 5.399], [0.0, 6.108, 5.399], [-2.16, 1.527, 5.399], [2.118, 3.084, 7.512], [-2.121, 9.186, 7.56], [-0.035, 4.59, 7.56], [-4.338, 10.662, 7.55], [-2.159, 3.009, 7.584], [-4.266, 4.597, 7.558], [-6.541, 7.47, 9.495], [-4.206, 6.277, 9.596], [-0.049, 6.104, 9.728], [4.214, 6.037, 9.735], [-2.066, 7.804, 9.803], [2.103, 7.629, 9.788], [0.07, 4.214, 11.658], [-4.323, 10.364, 11.741], [-6.357, 8.648, 11.789], [-4.147, 4.962, 11.856], [-1.874, 9.385, 12.035], [-2.304, 3.066, 11.966], [2.059, 6.271, 13.419], [0.103, 5.108, 13.811], [-4.97, 10.94, 13.907], [-5.501, 7.407, 13.89], [-0.917, 7.967, 13.927], [-3.735, 6.035, 14.009], [-3.346, 2.953, 14.417], [0.762, 3.218, 14.654], [-7.46, 6.225, 14.638], [-1.946, 10.569, 15.097], [-1.555, 6.213, 15.232], [2.249, 7.489, 15.255], [-5.807, 9.179, 15.45], [-3.972, 4.712, 15.944], [0.172, 1.617, 16.217], [-3.499, 9.512, 16.226], [0.654, 6.429, 16.375], [-2.169, 7.874, 16.792], [2.132, 4.826, 16.85], [-1.984, 4.765, 17.125], [-6.313, 7.774, 17.241], [-0.513, 9.147, 17.649], [3.761, 6.001, 17.768], [-0.643, 3.146, 17.794], [-4.939, 6.106, 17.723], [0.77, 7.472, 18.343], [-3.496, 10.48, 18.267], [-3.322, 7.381, 18.63], [1.011, 4.344, 18.715], [-1.911, 5.783, 19.178], [-6.211, 8.85, 19.223], [-5.775, 4.462, 19.362], [-1.413, 1.448, 19.328], [0.29, 6.005, 20.199], [-3.982, 9.099, 20.123], [-3.537, 4.685, 20.274], [0.794, 1.656, 20.293], [-2.1, 3.094, 20.828], [-6.426, 6.171, 20.811], [-1.919, 9.193, 21.183], [2.412, 6.13, 21.233], [-4.791, 7.422, 21.661], [-0.455, 4.299, 21.726], [-0.526, 7.586, 21.711], [-4.878, 10.6, 21.769], [-3.454, 5.764, 22.254], [0.873, 2.625, 22.316], [-7.555, 5.68, 22.689], [-3.204, 2.602, 22.713]]}}], "notes_on_the_results": {"notes": ["the chemical potentials given are in the middle of the range that the two crystals allow; the search could add or remove atoms at those, as if from a reservoir, and the interface energy includes what that gained; had the two crystals been their only source, with pure elements left over, the same cells would give about 1.1 J/m², or less if those elements reacted in turn", "at electron barriers under 0.11 eV the Fermi level is inside r²SCAN's own conduction band, whose electrons may hold the barrier up"]}, "run_times": ["structure search with the learned potential PET-MAD, 6 runs (137 to 204 atoms): 606 to 940 s each on 16 vCPUs (AMD EPYC, Intel Xeon).", "r²SCAN relaxation in our DFT code, 3 runs (194 to 204 atoms): 237 to 746 s each on 60 vCPUs (AMD EPYC).", "r²SCAN single point in our DFT code (194 atoms): 394 s on 60 vCPUs (AMD EPYC).", "r²SCAN single point in our DFT code, 2 runs (204 atoms): 203 to 324 s each on 60 vCPUs (AMD EPYC).", "r²SCAN relaxation in our DFT code (137 atoms): 318 s on 16 vCPUs (AMD EPYC).", "r²SCAN single point in our DFT code (137 atoms): 616 s on 16 vCPUs (AMD EPYC)."]}